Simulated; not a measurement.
{"reaction": "AlH3(NEtMe2) → AlH3 + NEtMe2", "what": "Loss of NEtMe2 from (ethyldimethylamine)trihydridoaluminium (DMEAA) as a neutral molecule, in the gas", "ligands": {"NEtMe2": "ethyldimethylamine"}, "about": "Each species is calculated as one uncharged molecule in vacuum, in its lowest form found, whatever its form in a real solid, liquid or vapour. Molecules are chosen to fill series, and some have never been made.", "series": ["Loss of L from AlH3L as a neutral molecule, in the gas"], "method": {"program": "The DFT code, in Gaussian basis sets, with all electrons and scalar relativity (X2C).", "structures": "Shapes, conformers and spins were searched with the learned potential OrbMol-v2. The lowest few of each spin were then relaxed in PBE0-D3(BJ), which also gave the harmonic vibrations. That used x2c-TZVPPall on C and H, and the energies' basis on other atoms.", "energies": "Single points on those structures, each with a search for lower electronic states, in x2c-TZVPPall (quadruple zeta from K on) with added diffuse functions, and with no counterpoise correction. Open shells are unrestricted, and so is a singlet where that lowers it. Each species has the spin that is lowest in ωB97M-V, which is the main method. ωB97M(2) is a double hybrid.", "CCSD(T)": "On restricted Hartree–Fock orbitals, in x2c-TZVPPall, plus MP2's change on going to x2c-QZVPPall with added diffuse functions. Hf to Hg instead have cc-pwCVTZ-PP and cc-pwCVQZ-PP, with core potentials. The valence is correlated, with any shells just under it, and the rest is frozen. It isn't extrapolated to a complete basis.", "thermal_terms": "An ideal gas at 1 bar, of rigid rotors with PBE0-D3(BJ)'s unscaled harmonic vibrations. The entropy of modes under about 100 cm⁻¹ is damped by Grimme's formula. Only one conformer counts, so entropies and free energies of floppy molecules are rough. All the methods share these terms, and the spin–orbit shift.", "charges_and_bond_orders": "Intrinsic charges and spin populations come from the DFT code's own form of intrinsic atomic orbitals, and bond orders are Wiberg–Mayer indices in similar orbitals.", "spin_orbit_coupling": "Only degenerate radicals' first-order lowering is counted, from their PBE0 orbitals, or for a free atom from the DFT code's built-in PBE atom."}, "check_against_measurements": "On 25 measured binding enthalpies of neutral ligands (mostly CO on transition metals, and amines and ethers on group 13), ωB97M-V is off by a mean of 13 kJ/mol (12%), and misses the marks that were set beforehand. Its changes between like molecules are 52% off, and 23 of the 27 clear ones have the right sign. The other methods' mean errors are PBE0-D3(BJ) 14% (a miss), r²SCAN-D4 17% (a miss), ωB97M(2) 27% (a miss), CCSD(T) 9.9% on 18. CCSD(T)'s leaves out 2 cases with a free Cu atom or opposed spins, withheld by a rule made after this check showed that such values can be far off.", "check_of_the_search": "Of 139 random reactions that were searched again, with 2.5 times the effort and other random starts, 0 of 263 species and 2 of 32 saddles came out over 4 kJ/mol lower. The largest fall in a barrier was 41 kJ/mol (13%). The reaction enthalpies moved by a mean of 0.1 kJ/mol (0.04%). That leaves out 1 whose repeat hadn't ended.", "products_less_reactants": {"enthalpy_at_298_K_kJ_per_mol": {"ωB97M-V": 134.0, "PBE0-D3(BJ)": 134.5, "r²SCAN-D4": 136.6, "ωB97M(2)": 133.9, "CCSD(T)": 135.3}, "agreement": "The 5 values agree on its sign. They span 3 kJ/mol, or 2% of ωB97M-V's.", "its_parts_kJ_per_mol": {"ωB97M-V electronic energy": 144.5, "spin–orbit shift": 0.0, "PBE0-D3(BJ) zero-point energy": -13.9, "heating to 298 K": 3.4}, "PBE0-D3(BJ)_entropy_at_298_K_J_per_mol_K": 154, "ωB97M-V_Gibbs_energy_at_1_bar_kJ_per_mol": {"298 K": 88, "500 K": 57, "700 K": 26}, "D3(BJ)_dispersion's_part_of_PBE0's_value_kJ_per_mol": 14.9}, "the_broken_bond_in_PBE0-D3(BJ)": {"ligand": "NEtMe2", "distances_Å": {"Al–N": 2.06}, "bond_order": 0.42, "relaxed_force_constant_N_per_m": 115, "ligand's_intrinsic_charge_e": 0.28, "ligand's_Bader_charge_e": 0.0, "electronic_energy_to_part_the_unrelaxed_fragments_kJ_per_mol": 171, "their_relaxation_afterwards_kJ_per_mol": {"the rest": -21, "the ligand": -6}}, "ceilings_on_the_rate": {"method": "A rough ceiling, as no path was searched: the equilibrium constant, times the rate at which the two products would rejoin if every collision of hard spheres 5 Å across did so, and at most kT/h. A barrier to rejoining, a change of spin or the need to line up makes the real rate lower, perhaps by powers of ten. It's the forward rate alone, in the high-pressure limit, so a small molecule at a reactor's pressure can be far slower, and a surface far faster. The rates aren't checked against measurements, and an error of 10 kJ/mol changes one 8-fold at 300 °C. The methods share their entropies, whose error can be tenfold too, and isn't in the spread.", "200 °C": {"log10_of_the_rate_per_s": {"ωB97M-V": 3.2, "PBE0-D3(BJ)": 3.1, "r²SCAN-D4": 2.9, "ωB97M(2)": 3.2, "CCSD(T)": 3.1}, "spread_across_methods_in_powers_of_ten": 0.3, "in_ωB97M-V": {"set_by": "the products' parting", "ΔH_kJ_per_mol": 132, "log10_of_the_prefactor_of_exp(−ΔH/RT)_per_s": 17.8}}, "300 °C": {"log10_of_the_rate_per_s": {"ωB97M-V": 5.7, "PBE0-D3(BJ)": 5.7, "r²SCAN-D4": 5.5, "ωB97M(2)": 5.7, "CCSD(T)": 5.6}, "spread_across_methods_in_powers_of_ten": 0.2, "in_ωB97M-V": {"set_by": "the products' parting", "ΔH_kJ_per_mol": 131, "log10_of_the_prefactor_of_exp(−ΔH/RT)_per_s": 17.7}}, "400 °C": {"log10_of_the_rate_per_s": {"ωB97M-V": 7.5, "PBE0-D3(BJ)": 7.4, "r²SCAN-D4": 7.3, "ωB97M(2)": 7.5, "CCSD(T)": 7.4}, "spread_across_methods_in_powers_of_ten": 0.2, "in_ωB97M-V": {"set_by": "the products' parting", "ΔH_kJ_per_mol": 130, "log10_of_the_prefactor_of_exp(−ΔH/RT)_per_s": 17.5}}}, "species": [{"species": "AlH3(NEtMe2)", "name": "(ethyldimethylamine)trihydridoaluminium (DMEAA)", "formula": "C4H14AlN", "spin": "singlet", "starts_relaxed": {"by the learned potential": 40, "by DFT, until clearly higher": 2}, "in_PBE0-D3(BJ)": {"bonds_to_the_centre": [{"ligand": "H", "count": 3, "distances_Å": {"Al–H": 1.605}, "bond_order": 0.91, "relaxed_force_constant_N_per_m": 190, "ligand's_intrinsic_charge_e": -0.26}, {"ligand": "NEtMe2", "count": 1, "distances_Å": {"Al–N": 2.06}, "bond_order": 0.42, "relaxed_force_constant_N_per_m": 115, "ligand's_intrinsic_charge_e": 0.28}], "angles_degrees": {"H–Al–H": [116, 117], "H–Al–N": [99, 104]}, "centre's_charge_e": {"intrinsic": 0.5, "Bader": 2.27}, "dipole_moment_D": 5.17, "highest_filled_level_eV": -7.27, "orbital_gap_eV": 6.86, "zero_point_energy_kJ_per_mol": 452.9, "entropy_at_298_K_J_per_mol_K": 386, "strongest_harmonic_infrared_bands_[cm⁻¹,km/mol]": [[757, 619], [784, 239], [1824, 592], [1847, 70], [3032, 73]], "atoms_Å": "Al 0.000 0.000 0.000; H -0.655 -0.649 -1.313; H -0.243 1.567 0.247; H 0.055 -0.947 1.291; C 2.912 0.408 1.680; C 2.808 0.899 0.254; N 1.960 0.068 -0.630; C 2.474 -1.302 -0.742; C 1.944 0.688 -1.962; H 3.477 1.139 2.261; H 3.436 -0.545 1.754; H 1.928 0.295 2.135; H 2.369 1.899 0.241; H 3.805 0.967 -0.201; H 2.430 -1.796 0.226; H 1.845 -1.856 -1.438; H 3.506 -1.299 -1.109; H 1.319 0.096 -2.629; H 2.960 0.752 -2.366; H 1.523 1.690 -1.886"}}, {"species": "AlH3", "name": "aluminium trihydride", "formula": "H3Al", "spin": "singlet", "starts_relaxed": {"by the learned potential": 16, "by DFT, until clearly higher": 3}, "in_PBE0-D3(BJ)": {"bonds_to_the_centre": [{"ligand": "H", "count": 3, "distances_Å": {"Al–H": 1.584}, "bond_order": 0.93, "relaxed_force_constant_N_per_m": 212, "ligand's_intrinsic_charge_e": -0.23}], "angles_degrees": {"H–Al–H": [120]}, "centre's_charge_e": {"intrinsic": 0.7, "Bader": 2.22}, "dipole_moment_D": 0.0, "highest_filled_level_eV": -8.57, "orbital_gap_eV": 6.8, "zero_point_energy_kJ_per_mol": 48.1, "entropy_at_298_K_J_per_mol_K": 208, "strongest_harmonic_infrared_bands_[cm⁻¹,km/mol]": [[702, 324], [785, 414], [1927, 516]], "atoms_Å": "Al 0.000 0.000 0.000; H 0.311 0.949 -1.230; H 1.128 -0.303 1.071; H -1.438 -0.645 0.160"}}, {"species": "NEtMe2", "name": "ethyldimethylamine", "formula": "C4H11N", "smiles": "CCN(C)C", "spin": "singlet"}], "run_times": ["search over shapes, conformers and spins, with the learned potential OrbMol-v2, 3 runs (4 to 20 atoms): 11 to 81 s each on 4 vCPUs (AMD EPYC, Intel Xeon).", "PBE0-D3(BJ) relaxations and vibrations, in the DFT code (20 atoms): 147 s on 8 vCPUs (AMD EPYC).", "single points in four functionals, with PBE0's charges and bond orders, in the DFT code (20 atoms): 98 s on 8 vCPUs (AMD EPYC).", "PBE0-D3(BJ) relaxations and vibrations, in the DFT code, 2 runs (4 to 16 atoms): 22 to 67 s each on 4 vCPUs (AMD EPYC).", "single points in four functionals, with PBE0's charges and bond orders, in the DFT code, 2 runs (4 to 16 atoms): 12 to 66 s each on 4 vCPUs (AMD EPYC).", "CCSD(T) in a triple-zeta basis, and MP2 in a quadruple-zeta one, in the DFT code, 2 runs (16 to 20 atoms): 46 to 184 s each on 16 vCPUs (AMD EPYC).", "CCSD(T) in a triple-zeta basis, and MP2 in a quadruple-zeta one, in the DFT code (4 atoms): 5 s on 4 vCPUs (AMD EPYC).", "PBE0-D3(BJ) single points of the two unrelaxed fragments, in the DFT code (16 atoms): 8 s on 4 vCPUs (AMD EPYC)."]}